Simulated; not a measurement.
{"formula": "Ba3BiHf2O9", "space_group": "P-3m1", "property": "band gap", "method": {"name": "HSE06, without phonons or spin–orbit coupling, but for the values that name the coupling", "program": "dft", "known_error": "We have no test on such magnets, and in our tests on 44 magnetic insulators of 3d metals HSE06 missed the measured gap by 0.7 eV on average."}, "notes": ["Whether the gap is direct is judged in the zone of the magnetic cell, which is twice as large as the crystal's primitive cell and folds its bands.", "That is with the moments along c, and is only an estimate, since a magnet's band edges may be other states in the two methods.", "The remaining notes are on the crystal's structure and ground state.", "r²SCAN can choose the wrong magnetic order, or give one to a crystal that really has none."], "caution": "The crystal's structure or ground state is in some doubt; see the notes after the results.", "values": {"band_gap_eV": 1.27, "gap_type": "indirect, but nearly direct", "least_direct_gap_eV": 1.3, "band_gap_with_spin_orbit_eV": 1.27, "sizes_of_the_largest_moments_within_atomic_spheres_μB": {"Bi": 0.15, "O": 0.12}}, "structure": {"cell": {"a": 6.002, "c": 7.362}, "sites": [["Ba", "1a", 0, 0, 0], ["Ba", "2d", "1/3", "2/3", 0.3356], ["Bi", "1b", 0, 0, 0.5], ["Hf", "2d", "1/3", "2/3", 0.8413], ["O", "3e", 0.5, 0, 0], ["O", "6i", 0.1724, 0.8276, 0.6756]], "relaxed_in": "r²SCAN", "starting_structure": "a calculated one from the Alexandria database"}, "ground_state": {"method": "r²SCAN", "program": "dft", "energy_above_hull_meV_per_atom": 53, "band_gap_eV": 0.52, "band_gap_with_spin_orbit_eV": 0.52, "magnetic_order": "antiferromagnetic"}, "notes_on_the_results": {"notes": ["Spin–orbit coupling doesn't change the gap in r²SCAN on this structure, and so is taken not to change HSE06's.", "The coupling changes the ground state's gap by at most a third, and on average narrows its direct gaps by under a third of the least one, so the bands are taken not to be inverted by it.", "The remaining notes are on the crystal's structure and ground state.", "Each spin is spread over several atoms or lies between them. The spin density's absolute value adds up to 1.09 μB per formula unit, and the moments within atomic spheres, without their signs, to 0.85. The state that counts as parallel spins has a net moment of 1.00 μB per formula unit.", "The ground state's band edges weren't searched for again with spin–orbit coupling, so its gap with that may be too wide.", "By the formula's charges, its Bi has a partly filled s shell, so in the real crystal those ions may split into two valences, and have no moments. In our tests the lowest forms of BaBiO₃, SrBiO₃ and BiO₂ had two Bi sites and no moments."]}, "run_times": {"this_property": ["HSE06 single point with band energies (30 atoms, 36 k-points, bands at 7 k-points, spin-polarised): 82 s on 32 vCPUs (Intel Xeon)."]}}